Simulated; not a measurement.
{"formula": "Tl2NpS2Cl2", "space_group": "C2/m", "property": "relaxed structure and formation energy", "method": {"name": "r²SCAN+rVV10", "program": "dft", "known_error": "On compounds of Pa to Cm in our tests, with or without rVV10, it missed over 50 measured formation enthalpies by 0.07 to 0.08 eV per atom and 147 volumes by 2.2% on average."}, "notes": ["A learned potential took the relaxation's first steps, and DFT finished it. No distortion of lower symmetry was looked for, except any that an order of spins or orbitals brings, so the crystal may be unstable against one.", "The values with spin–orbit coupling rest on a further run, with no atom moved and the spins started along c. All the others leave it out. With Pa to Cm we haven't tested the coupling's effect on the formation energy against measurement, and it can differ much between functionals and between programs.", "The hull is built from a list of measured and predicted phases of these elements, in the same method. Most of those were relaxed by a learned potential and then loosely by DFT, which in a few left the potential's cell as it was.", "In our tests the cohesive energies of Th to Cm missed by up to 1 eV per atom.", "Without spin–orbit coupling, which lowers free atoms of Tl, Pb, Bi and Po, the cohesive energy is too high.", "A label such as S1 counts that element's sites, in the structure's order.", "Our list of phases has no other structure of this formula, so none was compared.", "A partly filled 5f shell has several states in r²SCAN, and a calculation can end in one that is up to 0.1 eV per atom above the lowest, with another gap and another ranking of the magnetic orders. An order of the 5f electrons can distort a crystal far more here than it really does: in our tests it strained a cubic one by 3.5%.", "The moments on neptunium are the spins alone, without the orbital moment, which opposes the spin and is usually as large or larger. The real moments on neptunium, and their order, may be quite different, or they may vanish.", "Neptunium has no stable isotope, so this crystal is radioactive.", "With spin–orbit coupling a gap in r²SCAN+rVV10 is usually too narrow, so it needn't be nearer the real one than the gap without.", "r²SCAN+rVV10 can choose the wrong magnetic order, or give one to a crystal that really has none."], "values": {"formation_energy_eV_per_atom": -1.421, "energy_above_hull_meV_per_atom": 67, "cohesive_energy_eV_per_atom": 4.05, "band_gap_eV": 1.48, "gap_is_direct": true, "least_direct_gap_eV": 1.48, "density_g_per_cm3": 6.26, "volume_Å3_per_atom": 29.57, "magnetic_order": "antiferromagnetic", "kind_of_order_is_decided_in_this_method": true, "net_moment_μB_per_formula_unit": 0.0, "formation_energy_with_spin_orbit_eV_per_atom": -1.369, "band_gap_with_spin_orbit_eV": 1.33, "dimensions_of_bonding": 3, "is_polar": false, "nearest_neighbours_Å": {"Np–S": 2.62, "Np–Cl": 2.63, "Tl–S": 3.26}, "neighbours": {"Tl": "4 S (1 at 3.26, 2 at 3.33 and 1 at 3.35 Å) and 1 Cl at 3.35 Å [4 more Cl at 3.74 to 3.81 Å]", "Np": "4 S (2 at 2.62 and 2 at 2.65 Å) and 2 Cl at 2.63 Å [NpS₄Cl₂ octahedron]", "S1": "2 Np at 2.65 Å (180° apart) and 4 Tl (2 at 3.26 and 2 at 3.35 Å)", "S2": "2 Np at 2.62 Å (180° apart) and 4 Tl at 3.33 Å", "Cl": "1 Np at 2.63 Å and 1 Tl at 3.35 Å"}, "lowest_mixture_of_other_formulas": [{"formula": "TlCl", "space_group": "Pm-3m", "share_of_atoms": 0.571, "formation_energy_eV_per_atom": -1.214, "structure_is_from": "the Materials Project"}, {"formula": "Np3S5", "space_group": "Pnma", "share_of_atoms": 0.286, "formation_energy_eV_per_atom": -2.07, "structure_is_from": "the Materials Project"}, {"formula": "NpS3", "space_group": "P2_1/m", "share_of_atoms": 0.143, "formation_energy_eV_per_atom": -1.421, "structure_is_by_analogy": true}], "energy_above_that_mixture_meV_per_atom": 67}, "structure": {"cell": {"a": 14.994, "b": 5.294, "c": 5.243, "beta": 95.85}, "sites": [["Tl", "4i", 0.3651, 0, 0.4509], ["Np", "2a", 0, 0, 0], ["S", "2b", 0, 0.5, 0], ["S", "2c", 0, 0, 0.5], ["Cl", "4i", 0.1761, 0, 0.0511]], "relaxed_in": "r²SCAN+rVV10", "before_relaxation": {"source": "a calculated one from the Alexandria database", "space_group": "I4/mmm", "cell": {"a": 5.272, "c": 16.227}, "sites": [["Tl", "4e", 0, 0, 0.3728], ["Np", "2a", 0, 0, 0], ["S", "4c", 0, 0.5, 0], ["Cl", "4e", 0, 0, 0.1638]]}}, "notes_on_the_results": {"notes": ["The crystal's relaxation began in space group I4/mmm with 7 atoms in the primitive cell, and didn't keep that symmetry.", "Through its 4 S and 1 Cl, Tl shares a face with 1 Tl, edges with 4 Np, and corners with 8 Tl (Tl–S–Tl 105 to 180°) and 1 Np. Through its 4 S and 2 Cl, Np shares edges with 8 Tl, and corners with 2 Tl and 4 Np (Np–S–Np 180°).", "The formation energy is relative to hcp Tl, α-Np, orthorhombic S₈ and Cl₂ molecules.", "Its gap is called direct or indirect in the zone of the magnetic cell, which is twice as large as the crystal's primitive cell and folds its bands. r²SCAN puts the filled 5f levels of neptunium too high and the empty ones too low, so the real gap may be much wider than r²SCAN's."]}, "run_times": {"relaxation_and_ground_state": ["The learned potential PET-OMat, first guess at the structure, which DFT may not use (7 atoms): 7 s on 4 vCPUs (Intel Xeon).", "r²SCAN+rVV10 single point, 25 runs: from 29 s (7 atoms, 243 k-points, light settings) to 9.2 min (14 atoms, 24 k-points, spin-polarised, light settings) on 4 vCPUs (Intel Xeon), summing to 59 min.", "r²SCAN+rVV10 single point, 7 runs (14 atoms, spin-polarised, light settings): from 14 s (128 k-points) to 1.9 min (144 k-points) on 16 vCPUs (Intel Xeon), summing to 5.7 min.", "r²SCAN+rVV10 relaxation, 10 runs (spin-polarised): from 52 s (7 atoms, 392 k-points, 4 steps) to 7.8 min (14 atoms, 48 k-points, 21 steps) on 16 vCPUs, summing to 31 min.", "r²SCAN+rVV10 relaxation, 2 runs (14 atoms, 3×3×3 k-mesh, spin-polarised): 6.0 min (2 steps) and 11 min (8 steps) on 4 vCPUs (Intel Xeon).", "r²SCAN+rVV10 relaxation, unconverged (14 atoms, 60 k-points, spin-polarised, 30 steps): 22 min on 16 vCPUs (Intel Xeon).", "r²SCAN+rVV10 single point with band energies, 2 runs (14 atoms, 120 k-points, spin-polarised): 1.8 min (bands at 77 k-points) and 2.3 min (bands at 125 k-points) on 16 vCPUs (Intel Xeon).", "r²SCAN+rVV10 single point with band energies (14 atoms, 18 k-points, bands at 11 k-points, spin-polarised): 3.0 min on 4 vCPUs (Intel Xeon).", "r²SCAN+rVV10+SOC single point with band energies (14 atoms, 18 k-points, bands at 11 k-points): 11 min on 4 vCPUs (Intel Xeon).", "r²SCAN+rVV10+SOC single point with band energies (14 atoms, 18 k-points, with a search for the band edges over many further k-points): 35 min on 16 vCPUs (Intel Xeon).", "Together these used 32 vCPU-hours."]}}